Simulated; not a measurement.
{"formula": "Zr6FeTe2", "space_group": "P-62m", "property": "magnetic ground state among collinear orders", "method": {"name": "r²SCAN", "program": "dft", "known_error": "On metals of V to Ni other than oxides and halides in our tests, it told rightly whether a magnet has a net moment or is an antiferromagnet in 82 of 96, made strong magnets' net moments 14% too large on average, and gave moments to 13 of 22 that have no magnetic order. Its competing phases and elements may have used one too. Put on one zero, their energies agreed within 0.13 meV per atom in nine of ten, but about one magnetic run in fifty ended in another state."}, "notes": ["The moments are spins alone, and a site's is that within a sphere whose radius is about 0.4 of its atom's shortest bond.", "A label such as Zr1 counts that element's sites, in the structure's order.", "The values with spin–orbit coupling rest on a further run, with no atom moved and the spins started along c. All the others leave it out.", "Moments that are too large can reverse the polarisation's sign, as they do in iron.", "In our tests r²SCAN made most magnetic metals' net moments too large, a few by over half. A weak moment can be several times too large, and even a large one may not be real."], "caution": "Some of these results are doubtful; see the notes after them.", "values": {"magnetic_order": "ferromagnetic", "kind_of_order_is_decided_in_this_method": false, "net_moment_μB_per_formula_unit": 1.32, "magnetisation_T": 0.08, "site_moments_μB": {"Zr1": 0.05, "Zr2": [-0.1, -0.16], "Fe": 1.81}, "spin_polarisation_at_fermi_level_percent": -4, "with_spin_orbit": {"sizes_of_spin_moments_μB": {"Fe": 1.83}, "net_spin_moment_μB_per_formula_unit": 1.71}, "without_it_on_the_same_k_points": {"sizes_of_spin_moments_μB": {"Fe": 1.84}, "net_spin_moment_μB_per_formula_unit": 1.71}, "list_of_orders_from_another_structure_or_filling": [{"order": "spins opposed in none of the Fe–Fe pairs at 3.64 Å and 1/3 at 7.80 Å", "energy_meV_per_magnetic_atom": -6.1}, {"order": "spins opposed in half of the Fe–Fe pairs at 3.64 Å and 1/3 at 7.80 Å", "energy_meV_per_magnetic_atom": -1.7}, {"order": "spins opposed in half of the Fe–Fe pairs at 3.64 Å and none at 7.80 Å", "energy_meV_per_magnetic_atom": -0.3}, {"order": "parallel spins", "energy_meV_per_magnetic_atom": 0}, {"order": "spins opposed in all of the Fe–Fe pairs at 3.64 Å and 1/3 at 7.80 Å", "energy_meV_per_magnetic_atom": 54}]}, "structure": {"cell": {"a": 7.766, "c": 3.68}, "sites": [["Zr", "3f", 0.4074, 0, 0], ["Zr", "3g", 0.7603, 0, 0.5], ["Fe", "1a", 0, 0, 0], ["Te", "2d", "1/3", "2/3", 0.5]], "relaxed_in": "r²SCAN", "starting_structure": "a measured one from the Crystallography Open Database"}, "ground_state": {"method": "r²SCAN", "program": "dft", "energy_above_hull_meV_per_atom": 0}, "notes_on_the_results": {"notes": ["By their coarse meshes of k-points, the list's energies can be several meV off.", "The runs in the list of orders had another structure, spin state or filling of the orbitals than the ground state, so their energies don't measure the coupling of its spins.", "The polarisation is averaged over about 0.1 eV, and is negative since it favours the minority spin.", "The magnetic order is undecided, since an order that lay near or below parallel spins in rougher runs has no final run on this structure. The values are for the lowest that has one.", "This is the lowest state found from 14 collinear starts. The list's distances and energies, per Fe, are from rougher runs with fewer k-points, on the structure to which parallel spins first relaxed. With the two compared states relaxed and with the full k-points, the best other state (spins opposed in none of the pairs at 3.64 Å and 2/3 at 7.80 Å) lies 14.6 meV per Fe higher. The list leaves out further states, from +0.4 up.", "Parallel spins gain 36 meV per Fe by a distortion that changes the crystal's symmetry, to which an opposed order led.", "A distortion to a lower symmetry shifts atoms by up to 0.07 Å, which is averaged out in the structure that is given.", "Another order, which lay 1.7 meV per Fe below parallel spins in the rougher runs, has no final run on this state's structure. So their lead may be smaller."]}}